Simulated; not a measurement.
{"formula": "HfO2", "space_group": "P4_2/mnm", "property": "point defect", "of": {"defect": "interstitial Hf"}, "method": {"name": "r²SCAN supercell at one k-point, searched from several starting structures in PBEsol, relaxed in VASP, given its energies by single points in our DFT code, corrected for its size, and set against HSE06's band edges", "program": "VASP 6.6.1 for the supercells' structures, with our DFT code for their energies, our DFT code for the band edges and the permittivity, and pydefect 0.10.1 for the correction", "known_error": "This sort of defect wasn't checked systematically, but donors' levels deeper than 0.1 eV were 0.4 eV from measured ones on average, and anion vacancies' 0.6 eV; formation energies were 0.5 eV off for Schottky and Frenkel pairs, nearly all in halides, and a like calculation of neutral oxygen vacancies was 0.8 eV off. All those tests but the oxygen vacancies' had VASP's energies for the supercells, and not our DFT code's. The cells weren't relaxed again in our DFT code, which would usually change the energies only slightly. A capture's relaxation and emission peak are more sensitive to that."}, "notes": ["Charges from +4 to −4 were calculated, in a supercell of 72 atoms whose images lie 9.7 Å apart. There, at one mean-value k-point, away from Γ, VASP relaxed 28 defect structures with PBEsol, and then, with r²SCAN, the best at each charge that the defect held. A relaxation stops, often at its first step in the second functional, once it is predicted to gain under 4 meV more in the first or 8 meV in the second, and that gain is counted. One that runs out of steps may have up to 50 meV left. The size correction (after Kumagai and Oba) uses a static permittivity of 25 to 29 by axis.", "Where Hf has a partly filled d or f shell, its levels are less sure, since r²SCAN misplaces such a shell.", "The remaining notes are on the crystal's structure and ground state.", "The gap in r²SCAN is typically 20 to 30% too narrow, by our tests."], "caution": "Some of these results are doubtful; see the notes after them.", "values": {"host_band_gap_eV": 5.63, "stable_charges": [4, 3, 2, 1, 0, -1, -4], "further_charges_may_be_stable": true, "transition_levels": [{"charges": "+4/+3", "above_valence_band_eV": 3.84, "below_conduction_band_eV": 1.79}, {"charges": "+3/+2", "above_valence_band_eV": 3.94, "below_conduction_band_eV": 1.69}, {"charges": "+2/+1", "above_valence_band_eV": 4.65, "below_conduction_band_eV": 0.98}, {"charges": "+1/0", "above_valence_band_eV": 4.67, "below_conduction_band_eV": 0.96}, {"charges": "0/-1", "above_valence_band_eV": 5.15, "below_conduction_band_eV": 0.48}, {"charges": "-1/-4", "above_valence_band_eV": 5.18, "below_conduction_band_eV": 0.46}], "formation_energy_with_fermi_level_at_valence_band_top_eV": {"+4": -12.32, "+3": -8.48, "+2": -4.54, "+1": 0.12, "0": 4.79, "-1": 9.94, "-2": 15.13, "-3": 20.3, "-4": 25.48}, "formation_energy_with_fermi_level_in_mid_gap_eV": -1.05, "growth_for_these_energies": {"favours_the_defect": "most", "chemical_potentials_from_elements_at_0_K_eV": {"Hf": -0.08}, "in_equilibrium_with": ["solid Hf₃O (structure by analogy)"]}, "opposite_growth": {"chemical_potentials_from_elements_at_0_K_eV": {"Hf": -9.08}, "in_equilibrium_with": ["O₂ gas at 1000 K and 1 bar"], "adds_to_formation_energy_eV": 9.0}, "unpaired_electrons": {"+4": 0, "+3": 1, "+2": 0, "+1": 1, "0": 0, "-1": 1, "-4": 0}, "capture_of_a_carrier": {"charge_before": 3, "captures": "hole", "zero_phonon_line_eV": 3.84, "relaxation_energy_eV": 0.97, "mean_phonon_energy_meV": 66, "huang_rhys_factor": 14.7, "classical_barrier_to_nonradiative_capture_eV": 2.11, "emission_peak_if_radiative_eV": 2.87, "emission_width_at_300_K_eV": 0.65}}, "structure": {"cell": {"a": 4.838, "c": 3.22}, "sites": [["Hf", "2a", 0, 0, 0], ["O", "4f", 0.3051, 0.3051, 0]], "relaxed_in": "r²SCAN", "starting_structure": "a calculated one from the Materials Project"}, "ground_state": {"method": "r²SCAN", "program": "our DFT code", "energy_above_hull_meV_per_atom": 41, "magnetic_order": "none"}, "notes_on_the_results": {"notes": ["Aligned by the mean electrostatic potential, HSE06's valence-band top lies 0.69 eV below r²SCAN's, and its conduction-band bottom 0.47 eV above r²SCAN's, whose gap is 4.47 eV with the supercell's settings. These values leave out spin–orbit coupling, which hardly changes the ground state's gap. Unless it is said below, a deep level stays put while those edges move, so its depth changes by that edge's shift.", "The formation energies and levels are from single points in our DFT code with r²SCAN, at the same k-point, on the structures that VASP relaxed: the perfect cell's and the defect's at charges of +4, +3, +2, +1, 0, −1, −2, −3 and −4. The elements' energies are our DFT code's too, as the chemical potentials are. The structures, the spins, the orbitals that decide which states count and the relaxation that follows a capture are VASP's. So are r²SCAN's own gap and band edges above, and the energy by which the perfect crystal traps a carrier, which therefore compares only roughly with the energies here.", "The level (−1/−4) takes more than one electron at once, but there the charge −2 lies 0.01 eV higher and −3 lies 0.00 eV higher, so near that a negative U isn't shown.", "At a charge of +4, it has 6 O at 1.99 to 2.09 Å. At a charge of +3, with one unpaired electron and 44% of the atoms' spin on one Hf, it has 6 O at 2.03 to 2.14 Å. At a charge of +2, it has 6 O at 2.07 to 2.17 Å. At a charge of +1, with one unpaired electron and 41% of the atoms' spin on one Hf, it has 6 O at 2.14 to 2.20 Å. At a charge of 0, it has 6 O at 2.20 to 2.23 Å.", "At a charge of −2 it or the atoms near it can rearrange, but the best such structure that was found misses being stable by 0.01 eV where it comes nearest: it has 6 O at 2.23 to 2.30 Å and 2 Hf at 2.71 Å.", "From its element at 0 K, whatever else that would form, it costs 0.08 eV less.", "At a charge of +3 the defect can capture a hole from the valence-band top, which frees 3.84 eV. The atoms then move, by 2.7 amu^½ Å in mass-weighted distance, and give 0.97 eV to phonons, so the emission peaks at 2.87 eV. Of that relaxation, 0.39 eV is the correction for the cell's size, mostly for the ions' polarisation beyond it. The motion and its forces are only those within the cell. By the forces that set off that motion, the phonons' mean energy is 66 meV, and so the Huang–Rhys factor is 15. That makes the band 0.60 eV wide at half its height in the cold, and 0.65 eV at 300 K. The two states' parabolas cross 2.1 eV up, which is the classical barrier to capture without light. Any error in HSE06's gap passes into these energies. Stiff modes rule the phonons' mean energy, so the Huang–Rhys factor is a lower bound. This isn't the light of a transition within Hf's own d or f shells, which wasn't calculated. The hole is taken from its band's edge, though by this method it first traps itself in this crystal, by 0.31 eV, which would lower the zero-phonon line by as much. In our tests in GaN, this method's emission peaks were 0.15 to 0.9 eV too low.", "O₂ is taken as no richer than at 1000 K and 1 bar, and all else is at 0 K. With the Fermi level less than 3.08 eV above the valence-band top its energy is below zero, so it would form until it had pushed the Fermi level back.", "The size correction reaches 2.0 eV, so the energy at a charge of +4 is less sure. The level (−1/−4) lies inside r²SCAN's own conduction band, and would leave the gap if it moved with that edge to HSE06's. The charges +3 and +1 are stable by 0.05 eV at most, which is within this method's error, so they may not all be stable. Its structure at a charge of −1 and −4 isn't described here, and may differ by bonds that are broken or made. Each charge's spin was chosen at a k-point that splits degenerate levels, and in PBEsol unless another came close there, so a higher one may be the true one. Only the nearest neighbours are listed, so longer bonds may be left out. HSE06 often makes so wide a gap too narrow, by a few tenths of an eV or, in the widest, by over 2 eV, so levels may lie further from one edge or both than is given, and one just inside the true gap may be missed. The edges' error also passes into the formation energies of charged states, and of those with a shallow or localised carrier.", "The remaining notes are on the crystal's structure and ground state.", "The crystal lies 41 meV per atom above another structure of this formula, a measured one (COD 1528988) in space group P2_1/c."]}, "run_times": {"this_property": ["Our DFT code, r²SCAN single point (6 atoms, 175 k-points): 6 s on 4 vCPUs (Intel Xeon).", "Our DFT code, HSE06 single point with band energies (6 atoms, 64 k-points, bands at 1 k-point): 12 s on 16 vCPUs (Intel Xeon).", "Our DFT code, r²SCAN single point with band energies (6 atoms, 250 k-points, bands at 4 k-points): 4 s on 4 vCPUs (Intel Xeon).", "Our DFT code, r²SCAN DFPT Γ-point phonons, permittivity and Born charges with their ground state (6 atoms, 175 k-points, further k-points of its own for the field's response): 26 s on 4 vCPUs (Intel Xeon).", "pydefect, finite-size charge corrections, 34 runs: 1 to 3 s each on 4 vCPUs (AMD EPYC), summing to 74 s.", "Our DFT code, r²SCAN single point, 10 runs (1 k-point): from 20 s (72 atoms) to 56 s (73 atoms, spin-polarised, charged cell) on 4 vCPUs (Intel Xeon), summing to 6.3 min.", "Its runs, timed or not, include those on the perfect crystal, and any on an element, but not those behind its hull of competing phases."]}}